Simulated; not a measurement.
{"formula": "NaBa2TcH6", "space_group": "Fm-3m", "property": "Bader charges", "method": {"name": "r²SCAN, with Bader's analysis of the density", "program": "our DFT code", "known_error": "In our tests on over 100 crystals, our DFT code's and VASP's mean charges of an element differed by 0.01 e in the median, and by about 0.3 e at most, in perchlorates, where our DFT code's match a calculation with all the electrons."}, "notes": ["A Bader charge is not an oxidation state: in a salt it's usually smaller, and in an alloy it also counts how the atoms share the space.", "Our own script averages the atoms' charges, and gives any maximum of the density on a bond between two like atoms of a non-metal or metalloid to those atoms.", "The remaining notes are on the crystal's structure and ground state.", "The gap in r²SCAN is typically 20 to 30% too narrow, by our tests."], "values": {"mean_charges_e": {"Na": 0.82, "Ba": 1.35, "Tc": 0.23, "H": -0.62}, "mean_basin_volumes_Å3": {"Na": 8.9, "Ba": 26.0, "Tc": 18.6, "H": 9.4}}, "structure": {"cell": {"a": 8.166}, "sites": [["Na", "4a", 0, 0, 0], ["Ba", "8c", 0.25, 0.25, 0.25], ["Tc", "4b", 0.5, 0.5, 0.5], ["H", "24e", 0.2766, 0, 0]], "relaxed_in": "r²SCAN", "starting_structure": "a calculated one from the Open Quantum Materials Database"}, "ground_state": {"method": "r²SCAN", "program": "our DFT code", "energy_above_hull_meV_per_atom": 0, "magnetic_order": "none"}, "run_times": {"this_property": ["Our DFT code, r²SCAN single point with Bader charges (10 atoms, 7×7×7 k-mesh): 11 s on 4 vCPUs (Intel Xeon)."]}}